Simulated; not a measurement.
{"material": "amorphous Y₀.₉La₀.₁O₁.₅ on GaN", "family": "amorphous insulators on GaN and silicon carbide", "design": {"channel": "GaN", "host": "Y", "guest": "La", "share": 0.1, "nitrogen": 0}, "what": "one periodic stack of amorphous Y₀.₉La₀.₁O₁.₅ and GaN(0001), with two interfaces", "formula": "Ga120La4Y36H18N120O69", "method": "Quenched from the melt with the learned potential PET-MAD, and partly relaxed in r²SCAN with the channel's inner planes held. The barriers use this stack's line-up, HSE06 edges for the channel, and dielectric-dependent PBE0 edges for the vibrating glass. The channel is two mirrored halves, whose backs are capped with hydrogen and face each other across a gap.", "check_against_measurements": {"summary": "Barriers for holes were compared with 18 photoemission values from three groups, mostly of simple oxides on GaN. A change of insulator within one group's values was 0.63 eV off, against 1.03 eV for predicting no change, but among the metal oxides alone it was hardly better than predicting no change. Barriers for electrons failed the same check (1.6 eV off, no better than no change), and oxynitrides, the interface's own dipole and the other properties are unchecked.", "properties": {"barrier for holes": {"bar": "missed, with an error in a change of 0.63 eV, where 0.5 was allowed and predicting no change gives 1.03", "least_change_taken_as_resolved": "0.65 eV"}}, "failed": {"barrier for electrons": "an error in a change of 1.63 eV, against a bar of 0.50 and 1.60 for predicting no change"}}, "known_limit": "Against 12 measured cases on GaN and SiC, ten of this method's conduction edges were within about 0.8 eV, as often high as low. MgO's was about 3 eV too low, and that of an oxide of Al and Ti 1.5 eV too high. So a change in the barrier for electrons between insulators was no better than predicting none.", "caveats": ["By our own rule, a cell is partly crystallised if its cations' strongest Bragg peak is over half a perfect crystal's. Glassy ones have 0.15 to 0.4 of it, and some lie between.", "The hybrid's gaps of these glasses can miss those of real films by about 2 eV either way. Silica's is 9.9 eV against a measured 8.9 (Afanas'ev and Stesmans, 2000), and MgO's barriers on GaN are 2.3 eV for holes and 0.1 for electrons, against a measured 1.2 and 2.8 (Supardan and colleagues, 2019)."], "quench_ps": 13.8, "partly_crystallised": false, "strongest_bragg_peak_of_the_cations": 0.402, "barriers_ev": {"electrons": 1.689, "holes": 0.718}, "r2scan_gap_at_one_k_point_ev": 2.057, "largest_force_left_ev_angstrom": 0.069, "structure_from_learned_potential": {"lattice_angstrom": [[9.567, 5.524, 0.0], [-9.567, 5.524, 0.0], [0.0, 0.0, 46.331]], "sites_fractional": [["Ga", 0.0064, 0.4967, 0.607], ["Ga", 0.1715, 0.8363, 0.609], ["Ga", 0.9996, 0.0108, 0.6068], ["Ga", 0.1798, 0.3362, 0.6052], ["Ga", 0.3333, 0.672, 0.5948], ["Ga", 0.3267, 0.1544, 0.6058], ["Ga", 0.5082, 0.5013, 0.6061], ["Ga", 0.6621, 0.8246, 0.604], ["Ga", 0.5092, 0.0071, 0.6077], ["Ga", 0.6639, 0.3384, 0.6073], ["Ga", 0.8478, 0.6777, 0.6056], ["Ga", 0.8358, 0.1737, 0.6067], ["N", 0.1643, 0.6692, 0.5912], ["N", 0.3385, 0.9952, 0.5923], ["N", 0.1685, 0.1668, 0.5911], ["N", 0.3421, 0.5074, 0.5913], ["N", 0.5024, 0.8384, 0.5906], ["N", 0.4933, 0.3288, 0.5921], ["N", 0.6738, 0.6643, 0.5911], ["N", 0.8276, 0.0005, 0.5927], ["N", 0.6715, 0.1751, 0.5923], ["N", 0.8395, 0.5027, 0.5936], ["N", 0.0116, 0.847, 0.5923], ["N", 0.0076, 0.3313, 0.5919], ["Ga", 0.1628, 0.6674, 0.5486], ["Ga", 0.3337, 0.9987, 0.5503], ["Ga", 0.1668, 0.1658, 0.5494], ["Ga", 0.3343, 0.498, 0.5484], ["Ga", 0.5032, 0.8374, 0.5482], ["Ga", 0.499, 0.3318, 0.55], ["Ga", 0.6679, 0.6658, 0.5493], ["Ga", 0.8335, 0.0009, 0.5501], ["Ga", 0.6674, 0.1682, 0.5502], ["Ga", 0.8336, 0.5, 0.5506], ["Ga", 0.0022, 0.836, 0.5502], ["Ga", 0.0006, 0.3326, 0.5499], ["N", 0.0, 0.5, 0.5357], ["N", 0.1667, 0.8333, 0.5357], ["N", 0.0, 0.0, 0.5357], ["N", 0.1667, 0.3333, 0.5357], ["N", 0.3333, 0.6667, 0.5357], ["N", 0.3333, 0.1667, 0.5357], ["N", 0.5, 0.5, 0.5357], ["N", 0.6667, 0.8333, 0.5357], ["N", 0.5, 0.0, 0.5357], ["N", 0.6667, 0.3333, 0.5357], ["N", 0.8333, 0.6667, 0.5357], ["N", 0.8333, 0.1667, 0.5357], ["Ga", 0.0, 0.5, 0.4935], ["Ga", 0.1667, 0.8333, 0.4935], ["Ga", 0.0, 0.0, 0.4935], ["Ga", 0.1667, 0.3333, 0.4935], ["Ga", 0.3333, 0.6667, 0.4935], ["Ga", 0.3333, 0.1667, 0.4935], ["Ga", 0.5, 0.5, 0.4935], ["Ga", 0.6667, 0.8333, 0.4935], ["Ga", 0.5, 0.0, 0.4935], ["Ga", 0.6667, 0.3333, 0.4935], ["Ga", 0.8333, 0.6667, 0.4935], ["Ga", 0.8333, 0.1667, 0.4935], ["N", 0.1667, 0.6667, 0.4797], ["N", 0.3333, 1.0, 0.4797], ["N", 0.1667, 0.1667, 0.4797], ["N", 0.3333, 0.5, 0.4797], ["N", 0.5, 0.8333, 0.4797], ["N", 0.5, 0.3333, 0.4797], ["N", 0.6667, 0.6667, 0.4797], ["N", 0.8333, 1.0, 0.4797], ["N", 0.6667, 0.1667, 0.4797], ["N", 0.8333, 0.5, 0.4797], ["N", 0.0, 0.8333, 0.4797], ["N", 1.0, 0.3333, 0.4797], ["Ga", 0.1667, 0.6667, 0.4374], ["Ga", 0.3333, 1.0, 0.4374], ["Ga", 0.1667, 0.1667, 0.4374], ["Ga", 0.3333, 0.5, 0.4374], ["Ga", 0.5, 0.8333, 0.4374], ["Ga", 0.5, 0.3333, 0.4374], ["Ga", 0.6667, 0.6667, 0.4374], ["Ga", 0.8333, 1.0, 0.4374], ["Ga", 0.6667, 0.1667, 0.4374], ["Ga", 0.8333, 0.5, 0.4374], ["Ga", 0.0, 0.8333, 0.4374], ["Ga", 1.0, 0.3333, 0.4374], ["N", 0.0, 0.5, 0.4236], ["N", 0.1667, 0.8333, 0.4236], ["N", 0.0, 0.0, 0.4236], ["N", 0.1667, 0.3333, 0.4236], ["N", 0.3333, 0.6667, 0.4236], ["N", 0.3333, 0.1667, 0.4236], ["N", 0.5, 0.5, 0.4236], ["N", 0.6667, 0.8333, 0.4236], ["N", 0.5, 0.0, 0.4236], ["N", 0.6667, 0.3333, 0.4236], ["N", 0.8333, 0.6667, 0.4236], ["N", 0.8333, 0.1667, 0.4236], ["Ga", 0.0, 0.5, 0.3814], ["Ga", 0.1667, 0.8333, 0.3814], ["Ga", 0.0, 0.0, 0.3814], ["Ga", 0.1667, 0.3333, 0.3814], ["Ga", 0.3333, 0.6667, 0.3814], ["Ga", 0.3333, 0.1667, 0.3814], ["Ga", 0.5, 0.5, 0.3814], ["Ga", 0.6667, 0.8333, 0.3814], ["Ga", 0.5, 0.0, 0.3814], ["Ga", 0.6667, 0.3333, 0.3814], ["Ga", 0.8333, 0.6667, 0.3814], ["Ga", 0.8333, 0.1667, 0.3814], ["N", 0.1667, 0.6667, 0.3675], ["N", 0.3333, 1.0, 0.3675], ["N", 0.1667, 0.1667, 0.3675], ["N", 0.3333, 0.5, 0.3675], ["N", 0.5, 0.8333, 0.3675], ["N", 0.5, 0.3333, 0.3675], ["N", 0.6667, 0.6667, 0.3675], ["N", 0.8333, 1.0, 0.3675], ["N", 0.6667, 0.1667, 0.3675], ["N", 0.8333, 0.5, 0.3675], ["N", 0.0, 0.8333, 0.3675], ["N", 1.0, 0.3333, 0.3675], ["H", 0.3333, 1.0, 0.3455], ["H", 0.1667, 0.1667, 0.3455], ["H", 0.3333, 0.5, 0.3455], ["H", 0.5, 0.8333, 0.3455], ["H", 0.6667, 0.6667, 0.3455], ["H", 0.6667, 0.1667, 0.3455], ["H", 0.8333, 0.5, 0.3455], ["H", 0.0, 0.8333, 0.3455], ["H", 1.0, 0.3333, 0.3455], ["Ga", 0.9968, 0.5051, 0.002], ["Ga", 0.17, 0.8291, 0.9996], ["Ga", 0.9985, 0.9997, 0.9993], ["Ga", 0.1662, 0.3305, 0.9998], ["Ga", 0.3299, 0.6605, 0.999], ["Ga", 0.3315, 0.1617, 0.0001], ["Ga", 0.4974, 0.4959, 1.0], ["Ga", 0.6625, 0.8331, 0.0012], ["Ga", 0.4974, 0.9977, 0.9987], ["Ga", 0.661, 0.3325, 0.0002], ["Ga", 0.8317, 0.6682, 0.0092], ["Ga", 0.8315, 0.1663, 0.9984], ["N", 0.1668, 0.6646, 0.0149], ["N", 0.3325, 0.9975, 0.0142], ["N", 0.1641, 0.1632, 0.0138], ["N", 0.3319, 0.4967, 0.014], ["N", 0.4945, 0.8304, 0.0138], ["N", 0.4958, 0.3299, 0.0143], ["N", 0.6628, 0.6649, 0.0148], ["N", 0.8328, 0.0008, 0.0136], ["N", 0.6654, 0.1668, 0.0129], ["N", 0.827, 0.4982, 0.0154], ["N", 0.0022, 0.8337, 0.0137], ["N", 0.998, 0.3344, 0.0125], ["Ga", 0.1678, 0.6671, 0.0563], ["Ga", 0.3341, 0.0002, 0.0559], ["Ga", 0.167, 0.1667, 0.0558], ["Ga", 0.3328, 0.4999, 0.0559], ["Ga", 0.4983, 0.8331, 0.0557], ["Ga", 0.4992, 0.3327, 0.0561], ["Ga", 0.6637, 0.6662, 0.0573], ["Ga", 0.8337, 0.0008, 0.0557], ["Ga", 0.6664, 0.166, 0.0554], ["Ga", 0.8324, 0.4975, 0.0576], ["Ga", 0.0033, 0.8362, 0.0568], ["Ga", 0.9999, 0.3328, 0.0555], ["N", 0.0, 0.5, 0.0699], ["N", 0.1667, 0.8333, 0.0699], ["N", 0.0, 0.0, 0.0699], ["N", 0.1667, 0.3333, 0.0699], ["N", 0.3333, 0.6667, 0.0699], ["N", 0.3333, 0.1667, 0.0699], ["N", 0.5, 0.5, 0.0699], ["N", 0.6667, 0.8333, 0.0699], ["N", 0.5, 0.0, 0.0699], ["N", 0.6667, 0.3333, 0.0699], ["N", 0.8333, 0.6667, 0.0699], ["N", 0.8333, 0.1667, 0.0699], ["Ga", 0.0, 0.5, 0.1121], ["Ga", 0.1667, 0.8333, 0.1121], ["Ga", 0.0, 0.0, 0.1121], ["Ga", 0.1667, 0.3333, 0.1121], ["Ga", 0.3333, 0.6667, 0.1121], ["Ga", 0.3333, 0.1667, 0.1121], ["Ga", 0.5, 0.5, 0.1121], ["Ga", 0.6667, 0.8333, 0.1121], ["Ga", 0.5, 0.0, 0.1121], ["Ga", 0.6667, 0.3333, 0.1121], ["Ga", 0.8333, 0.6667, 0.1121], ["Ga", 0.8333, 0.1667, 0.1121], ["N", 0.1667, 0.6667, 0.1259], ["N", 0.3333, 1.0, 0.1259], ["N", 0.1667, 0.1667, 0.1259], ["N", 0.3333, 0.5, 0.1259], ["N", 0.5, 0.8333, 0.1259], ["N", 0.5, 0.3333, 0.1259], ["N", 0.6667, 0.6667, 0.1259], ["N", 0.8333, 1.0, 0.1259], ["N", 0.6667, 0.1667, 0.1259], ["N", 0.8333, 0.5, 0.1259], ["N", 0.0, 0.8333, 0.1259], ["N", 1.0, 0.3333, 0.1259], ["Ga", 0.1667, 0.6667, 0.1682], ["Ga", 0.3333, 1.0, 0.1682], ["Ga", 0.1667, 0.1667, 0.1682], ["Ga", 0.3333, 0.5, 0.1682], ["Ga", 0.5, 0.8333, 0.1682], ["Ga", 0.5, 0.3333, 0.1682], ["Ga", 0.6667, 0.6667, 0.1682], ["Ga", 0.8333, 1.0, 0.1682], ["Ga", 0.6667, 0.1667, 0.1682], ["Ga", 0.8333, 0.5, 0.1682], ["Ga", 0.0, 0.8333, 0.1682], ["Ga", 1.0, 0.3333, 0.1682], ["N", 0.0, 0.5, 0.182], ["N", 0.1667, 0.8333, 0.182], ["N", 0.0, 0.0, 0.182], ["N", 0.1667, 0.3333, 0.182], ["N", 0.3333, 0.6667, 0.182], ["N", 0.3333, 0.1667, 0.182], ["N", 0.5, 0.5, 0.182], ["N", 0.6667, 0.8333, 0.182], ["N", 0.5, 0.0, 0.182], ["N", 0.6667, 0.3333, 0.182], ["N", 0.8333, 0.6667, 0.182], ["N", 0.8333, 0.1667, 0.182], ["Ga", 0.0, 0.5, 0.2242], ["Ga", 0.1667, 0.8333, 0.2242], ["Ga", 0.0, 0.0, 0.2242], ["Ga", 0.1667, 0.3333, 0.2242], ["Ga", 0.3333, 0.6667, 0.2242], ["Ga", 0.3333, 0.1667, 0.2242], ["Ga", 0.5, 0.5, 0.2242], ["Ga", 0.6667, 0.8333, 0.2242], ["Ga", 0.5, 0.0, 0.2242], ["Ga", 0.6667, 0.3333, 0.2242], ["Ga", 0.8333, 0.6667, 0.2242], ["Ga", 0.8333, 0.1667, 0.2242], ["N", 0.1667, 0.6667, 0.238], ["N", 0.3333, 1.0, 0.238], ["N", 0.1667, 0.1667, 0.238], ["N", 0.3333, 0.5, 0.238], ["N", 0.5, 0.8333, 0.238], ["N", 0.5, 0.3333, 0.238], ["N", 0.6667, 0.6667, 0.238], ["N", 0.8333, 1.0, 0.238], ["N", 0.6667, 0.1667, 0.238], ["N", 0.8333, 0.5, 0.238], ["N", 0.0, 0.8333, 0.238], ["N", 1.0, 0.3333, 0.238], ["H", 0.3333, 1.0, 0.2601], ["H", 0.1667, 0.1667, 0.2601], ["H", 0.3333, 0.5, 0.2601], ["H", 0.5, 0.8333, 0.2601], ["H", 0.6667, 0.6667, 0.2601], ["H", 0.6667, 0.1667, 0.2601], ["H", 0.8333, 0.5, 0.2601], ["H", 0.0, 0.8333, 0.2601], ["H", 1.0, 0.3333, 0.2601], ["O", 0.673, 0.0273, 0.7018], ["O", 0.1783, 0.4905, 0.692], ["Y", 0.7289, 0.2914, 0.8055], ["Y", 0.5084, 0.8259, 0.7259], ["O", 0.8813, 0.2109, 0.7832], ["Y", 0.0494, 0.9165, 0.6711], ["O", 0.5007, 0.4907, 0.9607], ["Y", 0.1783, 0.8302, 0.7411], ["O", 0.7771, 0.7008, 0.9229], ["O", 0.9287, 0.0182, 0.8249], ["O", 0.7137, 0.5951, 0.7287], ["Y", 0.7108, 0.2555, 0.6772], ["O", 0.1278, 0.4932, 0.7866], ["O", 0.8404, 0.193, 0.6478], ["O", 0.2176, 0.1298, 0.8367], ["O", 0.1668, 0.3239, 0.9599], ["O", 0.9852, 0.0483, 0.6459], ["O", 0.6314, 0.3464, 0.6458], ["O", 0.9941, 0.9866, 0.9594], ["Y", 0.0763, 0.3032, 0.8062], ["O", 0.0842, 0.5976, 0.7334], ["O", 0.6685, 0.3528, 0.9602], ["O", 0.0541, 0.7883, 0.833], ["O", 0.5041, 0.1989, 0.6944], ["O", 0.9799, 0.5389, 0.9636], ["Y", 0.0804, 0.6236, 0.681], ["O", 0.3252, 0.1534, 0.9603], ["Y", 0.8562, 0.5129, 0.7357], ["Y", 0.1779, 0.7606, 0.8657], ["Y", 0.6593, 0.1832, 0.9349], ["O", 0.5096, 0.2233, 0.8268], ["O", 0.3423, 0.458, 0.8238], ["O", 0.0742, 0.3108, 0.8598], ["Y", 0.4066, 0.9801, 0.8021], ["O", 0.5135, 0.5055, 0.6461], ["O", 0.9906, 0.0208, 0.761], ["O", 0.4056, 0.9518, 0.7323], ["Y", 0.1662, 0.9827, 0.9354], ["Y", 0.5268, 0.1743, 0.7412], ["O", 0.5439, 0.8346, 0.9094], ["O", 0.2422, 0.6423, 0.8405], ["Y", 0.1711, 0.4625, 0.739], ["Y", 0.8605, 0.2886, 0.8698], ["O", 0.5061, 0.3411, 0.7634], ["Y", 0.0571, 0.2996, 0.6684], ["La", 0.0882, 0.4548, 0.9352], ["O", 0.6016, 0.0953, 0.779], ["O", 0.2152, 0.1497, 0.9008], ["Y", 0.3858, 0.1256, 0.8681], ["Y", 0.8581, 0.8223, 0.7382], ["Y", 0.2777, 0.5004, 0.866], ["Y", 0.3514, 0.8165, 0.9324], ["Y", 0.8278, 0.1295, 0.7379], ["Y", 0.4923, 0.502, 0.7372], ["Y", 0.0253, 0.616, 0.8019], ["Y", 0.3737, 0.9753, 0.6775], ["Y", 0.1784, 0.1601, 0.7361], ["O", 0.5344, 0.8491, 0.8171], ["Y", 0.0658, 0.9502, 0.8016], ["O", 0.2211, 0.3119, 0.7714], ["Y", 0.3511, 0.6485, 0.7997], ["O", 0.8256, 0.1594, 0.9581], ["O", 0.9971, 0.7516, 0.7066], ["O", 0.5011, 0.0036, 0.959], ["O", 0.539, 0.0161, 0.6467], ["O", 0.2011, 0.6218, 0.9007], ["O", 0.7528, 0.2793, 0.7288], ["O", 0.7031, 0.897, 0.7547], ["O", 0.2363, 0.3475, 0.6437], ["O", 0.9915, 0.771, 0.7699], ["O", 0.1856, 0.8305, 0.9605], ["La", 0.385, 0.6166, 0.6638], ["O", 0.0299, 0.2312, 0.7162], ["O", 0.8279, 0.4775, 0.7815], ["O", 0.31, 0.6383, 0.9595], ["O", 0.0598, 0.4889, 0.6437], ["O", 0.8522, 0.8844, 0.6939], ["O", 0.5846, 0.1479, 0.8905], ["O", 0.3926, 0.6204, 0.7532], ["O", 0.8579, 0.0802, 0.8933], ["O", 0.397, 0.4875, 0.9027], ["O", 0.3353, 0.7689, 0.69], ["Y", 0.7566, 0.9702, 0.6651], ["O", 0.8562, 0.3907, 0.9118], ["Y", 0.33, 0.3235, 0.9351], ["Y", 0.375, 0.2851, 0.8022], ["O", 0.8877, 0.7247, 0.6439], ["O", 0.6585, 0.8251, 0.9625], ["O", 0.2562, 0.7812, 0.7847], ["O", 0.8488, 0.4782, 0.6868], ["Y", 0.5637, 0.6604, 0.9292], ["La", 0.5818, 0.948, 0.8656], ["La", 0.7228, 0.6108, 0.6756], ["O", 0.1754, 0.8194, 0.6493], ["O", 0.3727, 0.9437, 0.8492], ["O", 0.2621, 0.9171, 0.9019], ["O", 0.5354, 0.6643, 0.7003], ["O", 0.3398, 0.3493, 0.7085], ["Y", 0.8185, 0.5367, 0.9364], ["O", 0.7374, 0.1311, 0.8375], ["Y", 0.7436, 0.9935, 0.7995], ["O", 0.2767, 0.0627, 0.7776], ["Y", 0.4061, 0.2954, 0.6673], ["Y", 0.0431, 0.1038, 0.8662], ["Y", 0.8221, 0.9798, 0.9359], ["O", 0.9068, 0.4317, 0.8357], ["O", 0.2064, 0.0168, 0.707], ["O", 0.6217, 0.787, 0.6424], ["O", 0.2914, 0.1022, 0.645]]}, "structure_after_r2scan": {"lattice_angstrom": [[9.567, 5.524, 0.0], [-9.567, 5.524, 0.0], [0.0, 0.0, 46.331]], "sites_fractional": [["Ga", 0.0057, 0.4968, 0.607], ["Ga", 0.1699, 0.8365, 0.6089], ["Ga", 0.9982, 0.0098, 0.6068], ["Ga", 0.1781, 0.3352, 0.6054], ["Ga", 0.3323, 0.6715, 0.5955], ["Ga", 0.3264, 0.1547, 0.6058], ["Ga", 0.5073, 0.5006, 0.6061], ["Ga", 0.6609, 0.8238, 0.6041], ["Ga", 0.508, 0.0072, 0.6076], ["Ga", 0.6632, 0.3375, 0.6073], ["Ga", 0.8462, 0.6771, 0.6055], ["Ga", 0.8345, 0.1731, 0.6068], ["N", 0.1637, 0.6694, 0.5913], ["N", 0.3371, 0.9952, 0.5921], ["N", 0.1677, 0.1667, 0.591], ["N", 0.3411, 0.5066, 0.5914], ["N", 0.5014, 0.8382, 0.5906], ["N", 0.493, 0.3287, 0.5919], ["N", 0.6725, 0.6639, 0.5909], ["N", 0.8264, 0.9999, 0.5926], ["N", 0.6708, 0.1747, 0.5922], ["N", 0.8388, 0.5026, 0.5935], ["N", 0.0102, 0.8465, 0.5922], ["N", 0.0066, 0.3311, 0.5919], ["Ga", 0.1629, 0.6674, 0.5488], ["Ga", 0.3337, 0.9988, 0.5504], ["Ga", 0.1667, 0.1658, 0.5496], ["Ga", 0.3344, 0.4983, 0.5487], ["Ga", 0.5027, 0.8372, 0.5484], ["Ga", 0.4989, 0.3319, 0.5501], ["Ga", 0.6678, 0.6658, 0.5494], ["Ga", 0.8333, 0.0009, 0.5502], ["Ga", 0.6674, 0.1682, 0.5503], ["Ga", 0.8334, 0.4999, 0.5508], ["Ga", 0.0022, 0.8361, 0.5503], ["Ga", 0.0004, 0.3324, 0.5501], ["N", 0.0, 0.5, 0.5357], ["N", 0.1667, 0.8333, 0.5357], ["N", 0.0, 0.0, 0.5357], ["N", 0.1667, 0.3333, 0.5357], ["N", 0.3333, 0.6667, 0.5357], ["N", 0.3333, 0.1667, 0.5357], ["N", 0.5, 0.5, 0.5357], ["N", 0.6667, 0.8333, 0.5357], ["N", 0.5, 0.0, 0.5357], ["N", 0.6667, 0.3333, 0.5357], ["N", 0.8333, 0.6667, 0.5357], ["N", 0.8333, 0.1667, 0.5357], ["Ga", 0.0, 0.5, 0.4935], ["Ga", 0.1667, 0.8333, 0.4935], ["Ga", 0.0, 0.0, 0.4935], ["Ga", 0.1667, 0.3333, 0.4935], ["Ga", 0.3333, 0.6667, 0.4935], ["Ga", 0.3333, 0.1667, 0.4935], ["Ga", 0.5, 0.5, 0.4935], ["Ga", 0.6667, 0.8333, 0.4935], ["Ga", 0.5, 0.0, 0.4935], ["Ga", 0.6667, 0.3333, 0.4935], ["Ga", 0.8333, 0.6667, 0.4935], ["Ga", 0.8333, 0.1667, 0.4935], ["N", 0.1667, 0.6667, 0.4797], ["N", 0.3333, 1.0, 0.4797], ["N", 0.1667, 0.1667, 0.4797], ["N", 0.3333, 0.5, 0.4797], ["N", 0.5, 0.8333, 0.4797], ["N", 0.5, 0.3333, 0.4797], ["N", 0.6667, 0.6667, 0.4797], ["N", 0.8333, 1.0, 0.4797], ["N", 0.6667, 0.1667, 0.4797], ["N", 0.8333, 0.5, 0.4797], ["N", 0.0, 0.8333, 0.4797], ["N", 1.0, 0.3333, 0.4797], ["Ga", 0.1667, 0.6667, 0.4374], ["Ga", 0.3333, 1.0, 0.4374], ["Ga", 0.1667, 0.1667, 0.4374], ["Ga", 0.3333, 0.5, 0.4374], ["Ga", 0.5, 0.8333, 0.4374], ["Ga", 0.5, 0.3333, 0.4374], ["Ga", 0.6667, 0.6667, 0.4374], ["Ga", 0.8333, 1.0, 0.4374], ["Ga", 0.6667, 0.1667, 0.4374], ["Ga", 0.8333, 0.5, 0.4374], ["Ga", 0.0, 0.8333, 0.4374], ["Ga", 1.0, 0.3333, 0.4374], ["N", 0.0, 0.5, 0.4236], ["N", 0.1667, 0.8333, 0.4236], ["N", 0.0, 0.0, 0.4236], ["N", 0.1667, 0.3333, 0.4236], ["N", 0.3333, 0.6667, 0.4236], ["N", 0.3333, 0.1667, 0.4236], ["N", 0.5, 0.5, 0.4236], ["N", 0.6667, 0.8333, 0.4236], ["N", 0.5, 0.0, 0.4236], ["N", 0.6667, 0.3333, 0.4236], ["N", 0.8333, 0.6667, 0.4236], ["N", 0.8333, 0.1667, 0.4236], ["Ga", 0.0, 0.5, 0.3814], ["Ga", 0.1667, 0.8333, 0.3814], ["Ga", 0.0, 0.0, 0.3814], ["Ga", 0.1667, 0.3333, 0.3814], ["Ga", 0.3333, 0.6667, 0.3814], ["Ga", 0.3333, 0.1667, 0.3814], ["Ga", 0.5, 0.5, 0.3814], ["Ga", 0.6667, 0.8333, 0.3814], ["Ga", 0.5, 0.0, 0.3814], ["Ga", 0.6667, 0.3333, 0.3814], ["Ga", 0.8333, 0.6667, 0.3814], ["Ga", 0.8333, 0.1667, 0.3814], ["N", 0.1667, 0.6667, 0.3675], ["N", 0.3333, 1.0, 0.3675], ["N", 0.1667, 0.1667, 0.3675], ["N", 0.3333, 0.5, 0.3675], ["N", 0.5, 0.8333, 0.3675], ["N", 0.5, 0.3333, 0.3675], ["N", 0.6667, 0.6667, 0.3675], ["N", 0.8333, 1.0, 0.3675], ["N", 0.6667, 0.1667, 0.3675], ["N", 0.8333, 0.5, 0.3675], ["N", 0.0, 0.8333, 0.3675], ["N", 1.0, 0.3333, 0.3675], ["H", 0.3333, 1.0, 0.3455], ["H", 0.1667, 0.1667, 0.3455], ["H", 0.3333, 0.5, 0.3455], ["H", 0.5, 0.8333, 0.3455], ["H", 0.6667, 0.6667, 0.3455], ["H", 0.6667, 0.1667, 0.3455], ["H", 0.8333, 0.5, 0.3455], ["H", 0.0, 0.8333, 0.3455], ["H", 1.0, 0.3333, 0.3455], ["Ga", 0.9956, 0.505, 0.0013], ["Ga", 0.1702, 0.8291, 0.9993], ["Ga", 0.9976, 0.9988, 0.9988], ["Ga", 0.1653, 0.3302, 0.9993], ["Ga", 0.3301, 0.6605, 0.9986], ["Ga", 0.3307, 0.1612, 0.9998], ["Ga", 0.4967, 0.4948, 0.9996], ["Ga", 0.6621, 0.8322, 0.0011], ["Ga", 0.4972, 0.9975, 0.9985], ["Ga", 0.66, 0.3308, 0.9997], ["Ga", 0.8316, 0.668, 0.0088], ["Ga", 0.8311, 0.1651, 0.998], ["N", 0.1662, 0.664, 0.0145], ["N", 0.3327, 0.9976, 0.0141], ["N", 0.1634, 0.1632, 0.0136], ["N", 0.3318, 0.4964, 0.0138], ["N", 0.4943, 0.8302, 0.0137], ["N", 0.4956, 0.3291, 0.0141], ["N", 0.6622, 0.6638, 0.0146], ["N", 0.8327, 0.0002, 0.0136], ["N", 0.6656, 0.1662, 0.0128], ["N", 0.8259, 0.4972, 0.0152], ["N", 0.0024, 0.8336, 0.0136], ["N", 0.9974, 0.3344, 0.0122], ["Ga", 0.1678, 0.6669, 0.056], ["Ga", 0.3341, 0.0002, 0.0557], ["Ga", 0.1668, 0.1667, 0.0556], ["Ga", 0.3328, 0.4998, 0.0556], ["Ga", 0.4981, 0.8331, 0.0556], ["Ga", 0.4991, 0.3325, 0.0558], ["Ga", 0.6636, 0.6661, 0.0571], ["Ga", 0.8338, 0.0008, 0.0556], ["Ga", 0.6664, 0.1659, 0.0552], ["Ga", 0.8322, 0.4975, 0.0573], ["Ga", 0.0033, 0.8362, 0.0565], ["Ga", 0.9997, 0.3328, 0.0552], ["N", 0.0, 0.5, 0.0699], ["N", 0.1667, 0.8333, 0.0699], ["N", 0.0, 0.0, 0.0699], ["N", 0.1667, 0.3333, 0.0699], ["N", 0.3333, 0.6667, 0.0699], ["N", 0.3333, 0.1667, 0.0699], ["N", 0.5, 0.5, 0.0699], ["N", 0.6667, 0.8333, 0.0699], ["N", 0.5, 0.0, 0.0699], ["N", 0.6667, 0.3333, 0.0699], ["N", 0.8333, 0.6667, 0.0699], ["N", 0.8333, 0.1667, 0.0699], ["Ga", 0.0, 0.5, 0.1121], ["Ga", 0.1667, 0.8333, 0.1121], ["Ga", 0.0, 0.0, 0.1121], ["Ga", 0.1667, 0.3333, 0.1121], ["Ga", 0.3333, 0.6667, 0.1121], ["Ga", 0.3333, 0.1667, 0.1121], ["Ga", 0.5, 0.5, 0.1121], ["Ga", 0.6667, 0.8333, 0.1121], ["Ga", 0.5, 0.0, 0.1121], ["Ga", 0.6667, 0.3333, 0.1121], ["Ga", 0.8333, 0.6667, 0.1121], ["Ga", 0.8333, 0.1667, 0.1121], ["N", 0.1667, 0.6667, 0.1259], ["N", 0.3333, 1.0, 0.1259], ["N", 0.1667, 0.1667, 0.1259], ["N", 0.3333, 0.5, 0.1259], ["N", 0.5, 0.8333, 0.1259], ["N", 0.5, 0.3333, 0.1259], ["N", 0.6667, 0.6667, 0.1259], ["N", 0.8333, 1.0, 0.1259], ["N", 0.6667, 0.1667, 0.1259], ["N", 0.8333, 0.5, 0.1259], ["N", 0.0, 0.8333, 0.1259], ["N", 1.0, 0.3333, 0.1259], ["Ga", 0.1667, 0.6667, 0.1682], ["Ga", 0.3333, 1.0, 0.1682], ["Ga", 0.1667, 0.1667, 0.1682], ["Ga", 0.3333, 0.5, 0.1682], ["Ga", 0.5, 0.8333, 0.1682], ["Ga", 0.5, 0.3333, 0.1682], ["Ga", 0.6667, 0.6667, 0.1682], ["Ga", 0.8333, 1.0, 0.1682], ["Ga", 0.6667, 0.1667, 0.1682], ["Ga", 0.8333, 0.5, 0.1682], ["Ga", 0.0, 0.8333, 0.1682], ["Ga", 1.0, 0.3333, 0.1682], ["N", 0.0, 0.5, 0.182], ["N", 0.1667, 0.8333, 0.182], ["N", 0.0, 0.0, 0.182], ["N", 0.1667, 0.3333, 0.182], ["N", 0.3333, 0.6667, 0.182], ["N", 0.3333, 0.1667, 0.182], ["N", 0.5, 0.5, 0.182], ["N", 0.6667, 0.8333, 0.182], ["N", 0.5, 0.0, 0.182], ["N", 0.6667, 0.3333, 0.182], ["N", 0.8333, 0.6667, 0.182], ["N", 0.8333, 0.1667, 0.182], ["Ga", 0.0, 0.5, 0.2242], ["Ga", 0.1667, 0.8333, 0.2242], ["Ga", 0.0, 0.0, 0.2242], ["Ga", 0.1667, 0.3333, 0.2242], ["Ga", 0.3333, 0.6667, 0.2242], ["Ga", 0.3333, 0.1667, 0.2242], ["Ga", 0.5, 0.5, 0.2242], ["Ga", 0.6667, 0.8333, 0.2242], ["Ga", 0.5, 0.0, 0.2242], ["Ga", 0.6667, 0.3333, 0.2242], ["Ga", 0.8333, 0.6667, 0.2242], ["Ga", 0.8333, 0.1667, 0.2242], ["N", 0.1667, 0.6667, 0.238], ["N", 0.3333, 1.0, 0.238], ["N", 0.1667, 0.1667, 0.238], ["N", 0.3333, 0.5, 0.238], ["N", 0.5, 0.8333, 0.238], ["N", 0.5, 0.3333, 0.238], ["N", 0.6667, 0.6667, 0.238], ["N", 0.8333, 1.0, 0.238], ["N", 0.6667, 0.1667, 0.238], ["N", 0.8333, 0.5, 0.238], ["N", 0.0, 0.8333, 0.238], ["N", 1.0, 0.3333, 0.238], ["H", 0.3333, 1.0, 0.2601], ["H", 0.1667, 0.1667, 0.2601], ["H", 0.3333, 0.5, 0.2601], ["H", 0.5, 0.8333, 0.2601], ["H", 0.6667, 0.6667, 0.2601], ["H", 0.6667, 0.1667, 0.2601], ["H", 0.8333, 0.5, 0.2601], ["H", 0.0, 0.8333, 0.2601], ["H", 1.0, 0.3333, 0.2601], ["O", 0.6681, 0.0257, 0.7016], ["O", 0.174, 0.489, 0.6922], ["Y", 0.7237, 0.2851, 0.8049], ["Y", 0.5024, 0.8243, 0.7256], ["O", 0.8743, 0.2055, 0.7832], ["Y", 0.0448, 0.9158, 0.6716], ["O", 0.4999, 0.4868, 0.9603], ["Y", 0.1732, 0.8321, 0.7416], ["O", 0.7708, 0.6959, 0.9225], ["O", 0.9216, 0.0097, 0.8257], ["O", 0.7093, 0.5911, 0.7288], ["Y", 0.7073, 0.2536, 0.6774], ["O", 0.1246, 0.4949, 0.7857], ["O", 0.8378, 0.1925, 0.6476], ["O", 0.2124, 0.1229, 0.8366], ["O", 0.1651, 0.325, 0.9594], ["O", 0.9818, 0.0464, 0.6456], ["O", 0.6306, 0.3447, 0.6457], ["O", 0.9897, 0.982, 0.959], ["Y", 0.0666, 0.3091, 0.8071], ["O", 0.0831, 0.5994, 0.7331], ["O", 0.6666, 0.3464, 0.9598], ["O", 0.0493, 0.7829, 0.8331], ["O", 0.501, 0.1995, 0.6944], ["O", 0.9754, 0.5386, 0.963], ["Y", 0.0793, 0.6242, 0.6811], ["O", 0.3206, 0.1514, 0.9602], ["Y", 0.8544, 0.512, 0.7356], ["Y", 0.1751, 0.7584, 0.8653], ["Y", 0.6605, 0.1792, 0.9342], ["O", 0.5024, 0.2171, 0.8261], ["O", 0.3396, 0.4578, 0.8238], ["O", 0.0731, 0.3069, 0.8603], ["Y", 0.4017, 0.9796, 0.8022], ["O", 0.5116, 0.5017, 0.6459], ["O", 0.9838, 0.0154, 0.7613], ["O", 0.3986, 0.9505, 0.7305], ["Y", 0.1631, 0.9804, 0.9351], ["Y", 0.5194, 0.1724, 0.7411], ["O", 0.5484, 0.8382, 0.9102], ["O", 0.2355, 0.6371, 0.84], ["Y", 0.1657, 0.4598, 0.7391], ["Y", 0.8577, 0.2815, 0.8695], ["O", 0.4925, 0.3356, 0.7632], ["Y", 0.0532, 0.2986, 0.6688], ["La", 0.0888, 0.4586, 0.9346], ["O", 0.5945, 0.0907, 0.7782], ["O", 0.2133, 0.1472, 0.9006], ["Y", 0.3819, 0.1214, 0.868], ["Y", 0.8515, 0.8191, 0.7382], ["Y", 0.2754, 0.4985, 0.8655], ["Y", 0.3523, 0.8191, 0.932], ["Y", 0.8203, 0.1267, 0.7381], ["Y", 0.4883, 0.5018, 0.7375], ["Y", 0.0211, 0.6132, 0.8016], ["Y", 0.3704, 0.975, 0.6774], ["Y", 0.1728, 0.159, 0.7371], ["O", 0.5309, 0.8451, 0.8169], ["Y", 0.0591, 0.9463, 0.8017], ["O", 0.2093, 0.3062, 0.7726], ["Y", 0.3479, 0.6482, 0.7994], ["O", 0.8245, 0.1549, 0.9578], ["O", 0.9924, 0.7504, 0.7066], ["O", 0.5013, 0.0033, 0.9589], ["O", 0.5364, 0.0176, 0.6465], ["O", 0.2029, 0.6228, 0.9004], ["O", 0.7464, 0.2774, 0.7289], ["O", 0.6965, 0.8934, 0.7543], ["O", 0.2317, 0.3457, 0.6439], ["O", 0.9841, 0.7659, 0.7701], ["O", 0.1872, 0.8313, 0.9604], ["La", 0.3816, 0.6102, 0.6643], ["O", 0.0228, 0.2291, 0.7164], ["O", 0.8234, 0.4725, 0.7814], ["O", 0.3139, 0.6409, 0.9591], ["O", 0.062, 0.4912, 0.6435], ["O", 0.8472, 0.8817, 0.6939], ["O", 0.5805, 0.1444, 0.8903], ["O", 0.387, 0.6187, 0.7529], ["O", 0.853, 0.0788, 0.8927], ["O", 0.3925, 0.486, 0.9027], ["O", 0.3341, 0.7676, 0.6883], ["Y", 0.7531, 0.9682, 0.6653], ["O", 0.8535, 0.3888, 0.911], ["Y", 0.3264, 0.3207, 0.9346], ["Y", 0.3654, 0.2817, 0.8024], ["O", 0.8844, 0.7255, 0.6436], ["O", 0.6576, 0.8214, 0.9627], ["O", 0.253, 0.781, 0.7844], ["O", 0.8482, 0.4767, 0.6867], ["Y", 0.5582, 0.6578, 0.9294], ["La", 0.5787, 0.9435, 0.8652], ["La", 0.7214, 0.6088, 0.6758], ["O", 0.1715, 0.8214, 0.6491], ["O", 0.3689, 0.9394, 0.8492], ["O", 0.2583, 0.9141, 0.9017], ["O", 0.5338, 0.6643, 0.7007], ["O", 0.333, 0.3497, 0.7089], ["Y", 0.8109, 0.5311, 0.9357], ["O", 0.7311, 0.1256, 0.8372], ["Y", 0.7409, 0.988, 0.7994], ["O", 0.2688, 0.0566, 0.7768], ["Y", 0.4006, 0.2934, 0.668], ["Y", 0.04, 0.0989, 0.866], ["Y", 0.8167, 0.9739, 0.9351], ["O", 0.9126, 0.4183, 0.8335], ["O", 0.2019, 0.0204, 0.7066], ["O", 0.6193, 0.786, 0.6422], ["O", 0.2918, 0.1046, 0.6446]]}, "definitions": "The barrier for holes is the channel's valence edge less the insulator's, and that for electrons is the insulator's conduction edge less the channel's. By our own rule, the glass's valence edge passes over one filled level for every 20 anions, which in oxides usually puts it 0.2 to 0.7 eV under the highest, and with nitrogen can put it further. Its conduction edge passes over up to as many empty levels that are spread over fewer than ten atoms.", "run_times": ["r²SCAN and HSE06 on the channel's crystal (4 atoms): 11 s on 16 vCPUs (Intel Xeon).", "melt, quench and vibrations of the glass with PET-MAD, 6 runs (100 atoms): 885 to 1,551 s each on 4 vCPUs (AMD EPYC, Intel Xeon).", "r²SCAN relaxation of the glass in the DFT code, 6 runs (100 atoms): 104 to 495 s each on 16 vCPUs (AMD EPYC, Intel Xeon).", "levels of the glass in the DFT code, once with HSE06 and twice with dielectric-dependent PBE0, 6 runs (100 atoms): 211 to 516 s each on 16 vCPUs (AMD EPYC, Intel Xeon).", "melt and quench of the insulator on the channel with PET-MAD, 10 runs (277 atoms): 616 to 2,309 s each on 16 vCPUs (AMD EPYC, Intel Xeon).", "r²SCAN relaxation of the stack in the DFT code, 10 runs (367 atoms): 325 to 949 s each on 16 vCPUs (AMD EPYC, Intel Xeon)."]}